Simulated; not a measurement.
{"formula": "C9H9NO4", "space_group": "P-1", "property": "Bader charges", "method": {"name": "r²SCAN+rVV10, with Bader's analysis of the density", "program": "our DFT code", "known_error": "In our tests on over 100 crystals, our DFT code's and VASP's mean charges of an element differed by 0.01 e in the median, and by about 0.3 e at most, in perchlorates, where our DFT code's match a calculation with all the electrons."}, "notes": ["Sites are numbered by element in the order of the structure's list, and are given only where an element's atoms differ by 0.05 e or more.", "A Bader charge is not an oxidation state: in a salt it's usually smaller, and in an alloy it also counts how the atoms share the space.", "Our own script averages the atoms' charges, and gives any maximum of the density on a bond between two like atoms of a non-metal or metalloid to those atoms.", "The remaining notes are on the crystal's structure and ground state.", "In a crystal of molecules, the gap in r²SCAN+rVV10 was typically 35 to 45% narrower than by G₀W₀ in our tests."], "values": {"mean_charges_e": {"C": 0.21, "H": 0.13, "O": -0.87, "N": 0.37}, "charges_of_unlike_sites_e": {"C1": 0.0, "C2": 0.02, "C3": -0.02, "C4": -0.02, "C5": 0.04, "C6": 0.0, "C7": 1.68, "C8": 0.2, "C9": 0.01, "H1": 0.08, "H2": 0.07, "H3": 0.04, "H4": 0.05, "H5": 0.07, "H6": 0.05, "H7": 0.06, "H8": 0.66, "H9": 0.11, "O1": -1.24, "O2": -0.5, "O3": -1.25, "O4": -0.49}, "mean_basin_volumes_Å3": {"C": 9.1, "H": 5.8, "O": 16.0, "N": 6.8}}, "structure": {"cell": {"a": 6.945, "b": 8.096, "c": 8.408, "alpha": 75.65, "beta": 76.07, "gamma": 67.55}, "sites": [["C", "2i", 0.1073, 0.3609, 0.248], ["C", "2i", 0.183, 0.179, 0.3562], ["C", "2i", 0.1929, 0.1709, 0.5216], ["C", "2i", 0.2277, 0.0288, 0.1146], ["C", "2i", 0.2457, 0.0193, 0.291], ["C", "2i", 0.2558, 0.0065, 0.6288], ["C", "2i", 0.2836, 0.4193, 0.1372], ["C", "2i", 0.3085, 0.8571, 0.4031], ["C", "2i", 0.3101, 0.8468, 0.5701], ["H", "2i", 0.0025, 0.3652, 0.1671], ["H", "2i", 0.0144, 0.4653, 0.3238], ["H", "2i", 0.064, 0.1024, 0.0953], ["H", "2i", 0.1502, 0.2966, 0.5666], ["H", "2i", 0.2663, 0.0021, 0.7563], ["H", "2i", 0.2768, 0.8957, 0.0812], ["H", "2i", 0.3235, 0.1033, 0.0277], ["H", "2i", 0.3466, 0.6175, 0.9864], ["H", "2i", 0.3624, 0.7154, 0.6483], ["O", "2i", 0.2195, 0.5873, 0.0573], ["O", "2i", 0.3054, 0.5681, 0.4266], ["O", "2i", 0.4688, 0.319, 0.1228], ["O", "2i", 0.4733, 0.3429, 0.7726], ["N", "2i", 0.3844, 0.6827, 0.3474]], "relaxed_in": "r²SCAN+rVV10", "starting_structure": "a measured one from the Crystallography Open Database"}, "ground_state": {"method": "r²SCAN+rVV10", "program": "our DFT code", "energy_above_hull_meV_per_atom": 322, "magnetic_order": "none"}, "notes_on_the_results": {"notes": ["The basins leave out 2% of the cell, where the density is under 0.001 electrons per bohr³.", "The remaining notes are on the crystal's structure and ground state.", "Its volume ends 8% smaller than in the measured structure from which it began. The calculation leaves out thermal and zero-point expansion."]}, "run_times": {"this_property": ["Our DFT code, r²SCAN+rVV10 single point with Bader charges (46 atoms, 100 k-points): 29 s on 16 vCPUs (AMD EPYC)."]}}